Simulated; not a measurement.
{"formula": "La2HfN2S2", "space_group": "I4/mmm", "property": "phonon spectrum", "method": {"name": "harmonic phonons by finite displacements in r²SCAN", "program": "Our DFT code for the forces and phonopy 4.13 for the interpolation, with our own scripts for the force constants and sums", "known_error": "In our tests of r²SCAN, 11 of 136 crystals with a measured structure had an imaginary mode, and in 7 crystals whose lowest mode was at 20i to 73i cm⁻¹, VASP's lay within 9 cm⁻¹ of it."}, "notes": ["The force constants are from frozen waves at 10 distinct wavevectors, on a superlattice that is at least 12 Å across.", "The LO–TO splitting is from Born charges and ε∞ found by perturbation theory in our DFT code with r²SCAN.", "The optical frequencies at Γ are without the shift of the longitudinal modes.", "The zone's boundary is listed only where a wave doubles the cell.", "The dispersion's lines are in the reciprocal axes of the conventional cell, and run from Γ up to the wave that doubles the primitive cell. A point with * is interpolated, which is least sure for the lowest branches, and can make a real mode imaginary. At ζ = 0 the longitudinal modes have their shift for that direction.", "A negative frequency is an imaginary one.", "Wavevectors q are in the reciprocal axes of the conventional cell.", "The values leave out spin–orbit coupling.", "The remaining notes are on the crystal's structure and ground state.", "The gap in r²SCAN is typically 20 to 30% too narrow, by our tests.", "With spin–orbit coupling a gap in r²SCAN is usually too narrow, so it needn't be nearer the real one than the gap without."], "caution": "Some of these results are doubtful; see the notes after them.", "values": {"has_imaginary_modes": true, "most_imaginary_frequency_cm-1": -164, "most_imaginary_at": "q = (1/2, 1/2, 1/2)", "highest_frequency_cm-1": 843, "optical_frequencies_at_gamma_cm-1": [38, 38, 39, 88, 88, 114, 139, 139, 154, 154, 168, 185, 185, 188, 329, 382, 578, 578], "highest_longitudinal_frequency_at_gamma_cm-1": 663, "frequencies_at_zone_boundary_cm-1": {"q = (1/2, 1/2, 0)": [-164, 41, 73, 82, 85, 89, 121, 128, 139, 159, 168, 195, 233, 234, 285, 293, 295, 297, 489, 646, 843], "q = (1/2, 0, 1/2)": [-86, 62, 81, 87, 93, 111, 118, 118, 162, 165, 178, 183, 192, 239, 301, 303, 318, 340, 385, 556, 791], "q = (0, 0, 1)": [32, 32, 42, 42, 44, 82, 82, 85, 112, 144, 144, 151, 158, 158, 178, 178, 316, 348, 426, 578, 578]}, "dispersion_cm-1": {"(ζ, 0, 0)": {"ζ = 0": [0, 0, 0, 38, 39, 88, 88, 114, 123, 139, 153, 154, 168, 185, 185, 188, 329, 347, 382, 578, 663], "ζ = 1/4*": [-65, 39, 58, 88, 103, 104, 123, 129, 131, 151, 162, 185, 193, 198, 227, 242, 318, 367, 367, 576, 738], "ζ = 5/12*": [-88, 48, 86, 88, 94, 112, 121, 124, 145, 160, 182, 187, 199, 226, 287, 306, 308, 347, 383, 560, 786], "ζ = 1/2": [-86, 55, 88, 90, 93, 107, 118, 120, 154, 165, 178, 190, 198, 234, 302, 303, 318, 340, 385, 556, 791], "ζ = 3/4*": [-54, 71, 80, 85, 96, 100, 108, 129, 136, 160, 162, 175, 187, 198, 228, 269, 308, 357, 375, 576, 711], "ζ = 1": [32, 32, 42, 42, 44, 82, 82, 85, 112, 144, 144, 151, 158, 158, 178, 178, 316, 348, 426, 578, 578]}, "(ζ, ζ, 0)": {"ζ = 0": [0, 0, 0, 38, 39, 88, 88, 114, 123, 139, 153, 154, 168, 185, 185, 188, 329, 347, 382, 578, 663], "ζ = 1/8*": [11, 32, 40, 77, 80, 82, 110, 124, 128, 151, 157, 164, 169, 187, 203, 214, 323, 374, 376, 592, 700], "ζ = 1/4": [31, 50, 64, 74, 85, 101, 105, 128, 150, 157, 166, 178, 199, 211, 241, 247, 312, 352, 436, 620, 772], "ζ = 3/8*": [-111, 31, 74, 77, 82, 93, 108, 133, 154, 158, 164, 192, 223, 226, 264, 283, 301, 320, 477, 640, 825], "ζ = 1/2": [-164, 41, 73, 82, 85, 89, 121, 128, 139, 159, 168, 195, 233, 234, 285, 293, 295, 297, 489, 646, 843]}, "(0, 0, ζ)": {"ζ = 0": [0, 0, 0, 38, 38, 39, 88, 88, 127, 139, 139, 154, 154, 168, 185, 185, 329, 342, 424, 578, 578], "ζ = 1/4*": [15, 15, 29, 37, 37, 40, 87, 87, 125, 140, 140, 154, 154, 166, 184, 184, 327, 343, 424, 578, 578], "ζ = 1/2": [27, 27, 37, 37, 42, 55, 85, 85, 120, 142, 142, 155, 155, 162, 182, 182, 322, 345, 425, 578, 578], "ζ = 3/4*": [33, 33, 40, 40, 43, 76, 83, 83, 114, 143, 143, 155, 157, 157, 179, 179, 317, 347, 425, 578, 578], "ζ = 1": [32, 32, 42, 42, 44, 82, 82, 85, 112, 144, 144, 151, 158, 158, 178, 178, 316, 348, 426, 578, 578]}}, "density_of_states": {"bin_width_cm-1": 50, "percent_of_modes": [3, 18, 18, 20, 7, 7, 8, 4, 2, 1, 0, 3, 2, 0, 1, 2, 1], "percent_imaginary": 4.4}, "mean_frequency_cm-1": null, "zero_point_energy_meV_per_atom": null, "vibrational_entropy_J_per_K_mol_atoms": null, "isochoric_heat_capacity_J_per_K_mol_atoms": null}, "structure": {"cell": {"a": 4.246, "c": 14.727}, "sites": [["La", "4e", 0, 0, 0.381], ["Hf", "2a", 0, 0, 0], ["N", "4c", 0, 0.5, 0], ["S", "4e", 0, 0, 0.1766]], "relaxed_in": "r²SCAN", "starting_structure": "a calculated one from the Alexandria database"}, "ground_state": {"method": "r²SCAN", "program": "our DFT code", "energy_above_hull_meV_per_atom": 12, "magnetic_order": "none"}, "notes_on_the_results": {"notes": ["There are imaginary modes at 6 of the 10 wavevectors that were calculated. The lowest calculated mode is 164i cm⁻¹ at q = (1/2, 1/2, 1/2). It has 100% of its kinetic energy on N, and moves the atoms mostly perpendicular to c. N moves furthest. So the crystal would distort at 0 K, unless zero-point motion prevents it. Heat can make such a structure stable, which harmonic phonons can't show.", "The sums over the modes don't count as values, since they need every mode to be real. With every imaginary mode, which is 4.4% of all, taken as a real one of the same size, the sums over the zone give a mean frequency of 224 cm⁻¹, a zero-point energy of 41.7 meV per atom, and at 298 K an entropy of 31.7 and a heat capacity of 22.0 J/(K·mol of atoms). The lowest gap in the spectrum runs from 489 to 556 cm⁻¹."]}, "run_times": {"this_property": ["Our DFT code, r²SCAN single point, 9 runs (7 atoms, 256 k-points): 8 to 38 s each on 4 vCPUs (AMD EPYC), summing to 4.7 min.", "Our DFT code, r²SCAN single point, 40 runs: from 16 s (14 atoms, 128 k-points) to 48 s (28 atoms, 64 k-points) on 16 vCPUs (AMD EPYC), summing to 20 min.", "Our DFT code, r²SCAN DFPT permittivity and Born charges with their ground state (7 atoms, 200 k-points, 600-point k-mesh for the density and further k-points of its own for the field's response): 31 s on 16 vCPUs (AMD EPYC).", "phonopy, phonon spectrum and thermal properties from given force constants (7 atoms): 2 s on 4 vCPUs (Intel Xeon).", "phonopy, phonon density of states from given force constants (7 atoms): 2 s on 4 vCPUs (Intel Xeon).", "phonopy, phonon dispersion from given force constants (7 atoms): 1 s on 4 vCPUs (Intel Xeon).", "Together these used 5.9 vCPU-hours."]}}